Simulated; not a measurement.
{"formula": "Cs2LaPaS4", "space_group": "P2/m", "property": "relaxed structure and formation energy", "method": {"name": "r²SCAN+rVV10", "program": "dft", "known_error": "On compounds of Pa to Cm in our tests, with or without rVV10, it missed over 50 measured formation enthalpies by 0.07 to 0.08 eV per atom and 147 volumes by 2.2% on average. Its competing phases and elements may have used any of our builds. Put on one zero, their energies agreed within 0.13 meV per atom in nine of ten, but about one magnetic run in fifty ended in another state."}, "notes": ["A learned potential took the relaxation's first steps, and DFT finished it. No distortion of lower symmetry was looked for, except any that an order of spins or orbitals brings, so the crystal may be unstable against one.", "The values with spin–orbit coupling rest on a further run, with no atom moved and the spins started along c. All the others leave it out. With Pa to Cm we haven't tested the coupling's effect on the formation energy against measurement, and it can differ much between functionals and between programs.", "The hull is built from a list of measured and predicted phases of these elements, in the same method. Most of those were relaxed by a learned potential and then loosely by DFT, which in a few left the potential's cell as it was.", "In our tests the cohesive energies of Th to Cm missed by up to 1 eV per atom.", "The states at the Fermi level are averaged over about 0.1 eV.", "A label such as Cs1 counts that element's sites, in the structure's order.", "The formation energy is relative to bcc Cs, double hcp La, tetragonal Pa and orthorhombic S₈.", "Our list of phases has no other structure of this formula, so none was compared.", "Few compounds of Pa have been made, so a missing competing phase is likelier than usual.", "A partly filled 5f shell has several states in r²SCAN, and a calculation can end in one that is up to 0.1 eV per atom above the lowest, with another gap and another ranking of the magnetic orders.", "The moments on protactinium are the spins alone, without the orbital moment, which opposes the spin and is usually as large or larger. The real moments on protactinium, and their order, may be quite different, or they may vanish.", "Protactinium has no stable isotope, so this crystal is radioactive.", "r²SCAN puts the filled 5f levels of protactinium too high and the empty ones too low, which can close a gap.", "r²SCAN+rVV10 can give a metal moments that are too large, or that the real one lacks, and can choose the wrong order."], "structure": {"cell": {"a": 7.299, "b": 4.189, "c": 8.418, "beta": 106.74}, "sites": [["Cs", "1a", 0, 0, 0], ["Cs", "1e", 0.5, 0.5, 0], ["La", "1f", 0, 0.5, 0.5], ["Pa", "1g", 0.5, 0, 0.5], ["S", "2m", 0.2418, 0, 0.6902], ["S", "2n", 0.2812, 0.5, 0.3128]], "relaxed_in": "r²SCAN+rVV10", "before_relaxation": {"source": "a calculated one from the Alexandria database", "space_group": "P2/m", "cell": {"a": 7.339, "b": 4.193, "c": 8.47, "beta": 106.52}, "sites": [["Cs", "1a", 0, 0, 0], ["Cs", "1e", 0.5, 0.5, 0], ["La", "1f", 0, 0.5, 0.5], ["Pa", "1g", 0.5, 0, 0.5], ["S", "2m", 0.2447, 0, 0.6874], ["S", "2n", 0.2846, 0.5, 0.316]]}}, "values": {"formation_energy_eV_per_atom": -1.94, "energy_above_hull_meV_per_atom": 32, "cohesive_energy_eV_per_atom": 5.06, "band_gap_eV": 0.0, "states_at_fermi_level_per_eV_per_atom": 0.54, "unenhanced_sommerfeld_coefficient_mJ_per_K2_per_mol_of_atoms": 1.27, "density_g_per_cm3": 5.15, "volume_Å3_per_atom": 30.8, "magnetic_order": "antiferromagnetic", "kind_of_order_is_decided_in_this_method": true, "net_moment_μB_per_formula_unit": 0.0, "formation_energy_with_spin_orbit_eV_per_atom": -1.937, "band_gap_with_spin_orbit_eV": 0.0, "dimensions_of_bonding": 3, "is_polar": false, "nearest_neighbours_Å": {"Pa–S": 2.8, "La–S": 2.9, "Cs–S": 3.45}, "neighbours": {"Cs1": "6 S (4 at 3.52 and 2 at 3.54 Å)", "Cs2": "6 S at 3.45 Å", "La": "6 S (4 at 2.90 and 2 at 2.93 Å) [LaS₆ octahedron, angles 84 to 96°]", "Pa": "6 S (2 at 2.80 and 4 at 2.82 Å) [PaS₆ octahedron, angles 84 to 96°]", "S1": "1 Pa at 2.80 Å, 2 La at 2.90 Å and 3 Cs (2 at 3.45 and 1 at 3.54 Å)", "S2": "2 Pa at 2.82 Å, 1 La at 2.93 Å and 3 Cs (1 at 3.45 and 2 at 3.52 Å)"}, "lowest_mixture_of_other_formulas": [{"formula": "CsLaS2", "space_group": "P6_3/mmc", "share_of_atoms": 0.5, "formation_energy_eV_per_atom": -2.196, "structure_is_by_analogy": true}, {"formula": "Cs2PaS3", "space_group": "C2/m", "share_of_atoms": 0.375, "formation_energy_eV_per_atom": -1.747, "structure_is_by_analogy": true}, {"formula": "PaS", "space_group": "Fm-3m", "share_of_atoms": 0.125, "formation_energy_eV_per_atom": -1.753, "structure_is_by_analogy": true}], "energy_above_that_mixture_meV_per_atom": 32}, "notes_on_the_results": {"notes": ["Through its 6 S, La shares edges with 2 La and 4 Pa. Through its 6 S, Pa shares edges with 4 La and 2 Pa. That count leaves out Cs."]}, "run_times": {"relaxation_and_ground_state": ["The learned potential PET-MAD, first guess at the structure, which DFT may not use (8 atoms): 13 s on 4 vCPUs (AMD EPYC).", "r²SCAN+rVV10 single point, 2 runs (8 atoms): 18 s (140 k-points, light settings) and 22 s (36 k-points, spin-polarised) on 4 vCPUs (Intel Xeon).", "r²SCAN+rVV10 single point, 18 runs (spin-polarised): from 8 s (8 atoms, 160 k-points, light settings) to 94 s (32 atoms, 96 k-points) on 16 vCPUs (Intel Xeon), summing to 6.5 min.", "r²SCAN+rVV10 relaxation, 2 runs (spin-polarised, 5 steps): 37 s (8 atoms, 160 k-points) and 63 s (32 atoms, 40 k-points) on 16 vCPUs (Intel Xeon).", "r²SCAN+rVV10 single point with band energies (16 atoms, 192 k-points, bands at 157 k-points, spin-polarised): 93 s on 16 vCPUs (Intel Xeon).", "r²SCAN+rVV10 single point with density of states (16 atoms, 40 k-points, 320-point k-mesh for the density of states, spin-polarised): 34 s on 16 vCPUs (Intel Xeon).", "r²SCAN+rVV10+SOC single point with density of states (16 atoms, 40 k-points, 320-point k-mesh for the density of states): 1.8 min on 16 vCPUs (Intel Xeon).", "Together these used 3.3 vCPU-hours."]}}